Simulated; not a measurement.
{"formula": "LiMnIrH6", "space_group": "F-43m", "property": "refractive index and optical absorption", "method": {"name": "r²SCAN by independent particles, moved to HSE06's gap, without excitons, local fields, phonons or spin–orbit coupling", "program": "dft", "known_error": "We have no test on magnets, and in our tests on 54 other crystals with direct gaps over 1.2 eV, it missed the refractive index measured below the gap by 3% on average."}, "notes": ["In a magnet one shift for all transitions is crude, and those within an ion's own shell, which colour many such crystals, are missing. Its magnetic order, with its orbitals, has less symmetry than the given structure, and so adds to any difference between polarisations. Domains, or warmth, would average that part out. If p, d or f levels of Ir form a band edge, spin–orbit coupling mixes them, which can brighten a weak or forbidden transition, though not one that parity forbids.", "Spin–orbit coupling, which is left out, narrows the band gap by an estimated 0.16 eV, and may move the onsets by as much.", "The onsets share the error of HSE06's gap. In our tests on 44 magnetic insulators of 3d metals, HSE06 missed the measured gap, mostly an edge of absorption, by 0.7 eV on average, and was usually too wide.", "The remaining notes are on the crystal's structure and ground state.", "With spin–orbit coupling a gap in r²SCAN is usually too narrow, so it needn't be nearer the real one than the gap without.", "r²SCAN can choose the wrong magnetic order, or give one to a crystal that really has none."], "caution": "Some of these results are doubtful; see the notes after them.", "values": {"refractive_index_at_long_wavelengths": 2.22, "electronic_permittivity": 4.93, "refractive_index_at_589_nm": 2.29, "abbe_number": 25, "onset_of_direct_absorption_at_1_per_μm_eV": 4.53, "onset_above_band_gap_eV": 0.79, "onset_of_direct_absorption_at_10_per_μm_eV": 4.6, "direct_absorption_at_589_nm_per_μm": 0, "efficiency_of_an_ideal_solar_cell_0.5_μm_thick_by_direct_absorption_percent": 0.0}, "structure": {"cell": {"a": 6.591}, "sites": [["Li", "4a", 0, 0, 0], ["Mn", "4b", 0.5, 0.5, 0.5], ["Ir", "4c", 0.25, 0.25, 0.25], ["H", "24g", 0.501, 0.25, 0.25]], "relaxed_in": "r²SCAN", "starting_structure": "a calculated one, made by putting other elements into a structure from the Materials Project or the Crystallography Open Database and relaxing it with the learned potential PET-OMat"}, "ground_state": {"method": "r²SCAN", "program": "dft", "energy_above_hull_meV_per_atom": 0, "magnetic_order": "antiferromagnetic"}, "notes_on_the_results": {"notes": ["Every transition is moved up by 1.08 eV, which makes the least direct gap 4.19 eV, as in HSE06. The band gap in HSE06 is 3.74 eV, and without phonons nothing is absorbed between the two.", "The transition across r²SCAN's least direct gap is weak: its Kane energy 2|p|²/m is 0.01 eV, as a mean over polarisations. That is summed over the 2 transitions within about 0.03 eV of the lowest. The first transition at that point whose mean Kane energy is 1 eV or more lies 2.58 eV higher.", "Direct absorption that is under 1 per μm, but can still matter in a thick piece, begins at the least direct gap of 4.19 eV.", "The polarisations' onsets lie close together: their spread, from where one reaches 1 per μm to where all do, is 0.03 eV.", "Up to 11 eV, the mean ε₂, smoothed by 0.1 eV, has 5 peaks, of which the lowest in energy and the most prominent are 4.3 at 5.3 eV, 6.2 at 6.4 eV, 6.2 at 7.4 eV and 6.8 at 10.3 eV.", "The order of its spins splits polarisations that the given structure makes alike, so the spread of the onsets is unsure, and the birefringence may owe something to that order.", "The remaining notes are on the crystal's structure and ground state.", "Without a U, the gap in r²SCAN of a compound with moments on an open d shell can be several times too narrow."]}, "run_times": {"this_property": ["HSE06 single point with band energies (18 atoms, 64 k-points, bands at 1 k-point, spin-polarised): 21 s on 16 vCPUs (AMD EPYC).", "r²SCAN single point with independent-particle optics (18 atoms, 256 k-points, 100 bands, k·p interpolation between the k-points, spin-polarised): 3.2 min on 4 vCPUs (Intel Xeon).", "r²SCAN single point with independent-particle optics (18 atoms, 256 k-points, 1 k-point for the optics, 45 empty bands, spin-polarised): 52 s on 4 vCPUs (Intel Xeon).", "Together these used 22 vCPU-minutes."]}}